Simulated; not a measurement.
{"formula": "Cs4MnCl6", "space_group": "Cc", "property": "orbital make-up of the electronic states", "method": {"name": "r²SCAN+U+rVV10 (U = 1.7 eV on Mn), with Löwdin's projections of the states", "program": "our DFT code", "known_error": "In our tests on eleven compounds of Cr to Ni, VASP's U, which acts on other orbitals than our DFT code's, gave the d states 1 to 9 points more of the valence edge, in one made the lowest empty state another band's, and moved the d states' centre up by up to 0.4 eV and the anion's p down by up to 0.6 in the five where those were compared, while another choice of orbitals often changes a share by 10 to 60% of itself."}, "notes": ["Our DFT code projects the states on free atoms' orbitals, made orthogonal by Löwdin's method, and our own script averages over energy, so counts and shares are approximate.", "A shell's centre is the mean energy of the middle 80% of its filled states, over all its element's atoms, and its marks are the means around their 10% and 90% points. Its count includes its share of the bonds, so a formally empty shell has one too.", "Energies are from the valence-band top, and states are counted down to −12 eV, or −17 for Cs 5p and Cl 3p. A shell may have gaps between its marks, so its centre is a mean and needn't be a level. Weight in a distant band can pull a mark far out, and the centre too.", "The U lowers the filled states of the shell that it acts on and raises the empty ones, so these figures depend on its size.", "The shares of the highest filled and the lowest empty state are means over any states that are degenerate with them. Those within 0.3 eV can differ, since a flatter band nearby can outweigh that state.", "The rest of the states lies in shells that aren't named, such as most elements' outer s, or in no orbital, as between the atoms. At the lowest empty state it is so large that the named shells are a poor description. Most metals' empty p shells aren't projected on, so their neighbours' counts and shares take in part of that weight.", "The empty d shell of Cs isn't projected on, so the other atoms' shares take in part of that weight.", "These states are calculated without spin–orbit coupling, which would split Cs 5p.", "The remaining notes are on the crystal's structure and ground state.", "In our tests on five chlorides and bromides, the gap in r²SCAN with a U was up to 1.5 eV too narrow.", "r²SCAN+U+rVV10 can choose the wrong magnetic order, or give one to a crystal that really has none."], "caution": "The crystal's structure or ground state is in some doubt; see the notes after the results.", "values": {"filled_shells": {"Cs 5p": {"electrons_per_atom": 6.0, "centre_eV": -6.54, "lower_mark_eV": -6.8, "upper_mark_eV": -6.3}, "Mn 3d": {"electrons_per_atom": 5.2, "centre_eV": -2.38, "lower_mark_eV": -3.5, "upper_mark_eV": -0.2}, "Cl 3p": {"electrons_per_atom": 5.7, "centre_eV": -1.27, "lower_mark_eV": -2.9, "upper_mark_eV": -0.3}}, "shares_within_0.3_eV_of_the_valence_band_top_percent": {"Cl 3p": 80, "Mn 3d": 17, "the rest": 3}, "shares_within_0.3_eV_of_the_conduction_band_bottom_percent": {"Mn 3d": 79, "Cl 3p": 5, "the rest": 15}, "shares_of_the_highest_filled_state_percent": {"Cl 3p": 75, "Mn 3d": 23, "the rest": 2}, "shares_of_the_lowest_empty_state_percent": {"Mn 3d": 23, "Cl 3p": 3, "the rest": 74}}, "structure": {"cell": {"a": 17.807, "b": 6.888, "c": 13.259, "beta": 106.55}, "sites": [["Cs", "4a", 0, 0.0683, 0], ["Cs", "4a", 0.0657, 0.4085, 0.3301], ["Cs", "4a", 0.2017, 0.1557, 0.7302], ["Cs", "4a", 0.3249, 0.2969, 0.1537], ["Mn", "4a", 0.3073, 0.1795, 0.4794], ["Cl", "4a", 0.0189, 0.1148, 0.7496], ["Cl", "4a", 0.1885, 0.0244, 0.4718], ["Cl", "4a", 0.1301, 0.4246, 0.1066], ["Cl", "4a", 0.2887, 0.4847, 0.3964], ["Cl", "4a", 0.3771, 0.2157, 0.657], ["Cl", "4a", 0.3878, -0.0027, 0.4023]], "relaxed_in": "r²SCAN+U+rVV10 (U = 1.7 eV on Mn)", "starting_structure": "a calculated one from the Alexandria database"}, "ground_state": {"method": "r²SCAN+U+rVV10", "program": "our DFT code", "energy_above_hull_meV_per_atom": 66, "magnetic_order": "antiferromagnetic", "kind_of_order_is_decided_in_this_method": false}, "notes_on_the_results": {"notes": ["The highest energy at which Cs 5p holds most of the states is −6.24 eV, and the next band begins 2.65 eV above that.", "The remaining notes are on the crystal's structure and ground state.", "The crystal's relaxation moved far from the starting structure.", "The magnetic order is undecided, since the lowest states are too close to rank with confidence.", "The gap depends on the order: in r²SCAN+U+rVV10 and on the same k-points, another state, with a net moment of 5.0 μB per formula unit, has a gap that is 0.15 eV narrower."]}, "run_times": {"this_property": ["Our DFT code, r²SCAN+U+rVV10 single point with density of states (22 atoms, 48 k-points, 405-point k-mesh for the density of states, spin-polarised): 18 min on 16 vCPUs (Intel Xeon)."]}}